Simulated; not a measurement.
{"formula": "Nb4FeSi", "space_group": "I422", "property": "altermagnetism and spin splitting", "method": {"name": "r²SCAN", "program": "dft", "known_error": "Its classing of a given order agreed with a second analysis for all 137 antiferromagnets in our tests, so it is as sure as the calculated order and structure."}, "notes": ["In the calculated order, spins are opposed in half of the Fe–Fe pairs at 5.05 Å and in all at 5.08 Å. The real crystal's pattern can be another.", "The remaining notes are on the crystal's structure and ground state.", "r²SCAN puts the magnetic metals Cr, Fe and Co too low in energy beside many of their compounds, so one that has been made can seem unstable, most of all where that element is among its competing phases.", "r²SCAN can give a metal moments that are too large, or that the real one lacks, and can choose the wrong order."], "values": {"is_altermagnet": false, "largest_spin_moment_within_a_sphere_μB": 1.9}, "structure": {"cell": {"a": 6.18, "c": 5.079}, "sites": [["Nb", "8j", 0.3386, 0.8386, 0.25], ["Fe", "2a", 0, 0, 0], ["Si", "2b", 0, 0, 0.5]], "relaxed_in": "r²SCAN", "starting_structure": "a calculated one from the Alexandria database"}, "ground_state": {"method": "r²SCAN", "program": "dft", "energy_above_hull_meV_per_atom": 18, "magnetic_order": "antiferromagnetic"}, "notes_on_the_results": {"notes": ["It isn't an altermagnet, since a translation takes one spin's atoms to the other's, which makes the two spins' bands the same at every k-point. None of the orders that were searched is one."]}}